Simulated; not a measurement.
{"formula": "NaAc2InTe4", "space_group": "P2/m", "property": "electric field gradients and quadrupole couplings", "method": {"name": "r²SCAN+rVV10", "program": "dft", "known_error": "In our tests on 74 crystals, 83 quadrupole couplings of various elements lay typically 10% from the measured ones, and within 25% four times in five, though small ones can be far off."}, "notes": ["The gradients are for atoms at rest. Vzz is the tensor's principal value of largest size. A coupling is the size of eQVzz/h, for the isotope's tabulated quadrupole moment Q (Stone, IAEA, INDC(NDS)-0833, 2021). A site's number counts its element's sites in the structure's order.", "Spin–orbit coupling is left out, which can move the gradients at and beside In and Te. In our tests it moved some heavy elements' by next to nothing, and Bi's in Bi₂Se₃ by over half.", "We haven't compared a gradient at Ac1 and Ac2 with measurement, so the known error doesn't cover it.", "The remaining notes are on the crystal's structure and ground state.", "Without spin–orbit coupling, a narrow gap in r²SCAN+rVV10 of a compound of Sb, Te, Hg or Tl can be too wide as well as too narrow."], "values": {"sites": {"Na": {"Vzz_1e21_V_per_m2": 0.035, "asymmetry": 0.53, "isotope": "23Na", "quadrupole_coupling_size_MHz": 0.087, "highest_NQR_line_MHz": 0.045}, "In": {"Vzz_1e21_V_per_m2": 0.099, "asymmetry": 0.24, "Vzz_axis": "at 47° to its shortest bond (to Te)", "isotope": "115In", "quadrupole_coupling_size_MHz": 1.85, "highest_NQR_line_MHz": 0.306}, "Ac1": {"Vzz_1e21_V_per_m2": 2.67, "asymmetry": 0.29}, "Ac2": {"Vzz_1e21_V_per_m2": 3.1, "asymmetry": 0.32}, "Te1": {"Vzz_1e21_V_per_m2": -3.25, "asymmetry": 0.51}, "Te2": {"Vzz_1e21_V_per_m2": 3.29, "asymmetry": 0.21}}}, "structure": {"cell": {"a": 8.247, "b": 4.756, "c": 8.214, "beta": 109.59}, "sites": [["Na", "1a", 0, 0, 0], ["In", "1e", 0.5, 0.5, 0], ["Ac", "1f", 0, 0.5, 0.5], ["Ac", "1g", 0.5, 0, 0.5], ["Te", "2m", 0.2463, 0, 0.7425], ["Te", "2n", 0.2498, 0.5, 0.2548]], "relaxed_in": "r²SCAN+rVV10", "starting_structure": "a calculated one from the Alexandria database"}, "ground_state": {"method": "r²SCAN+rVV10", "program": "dft", "energy_above_hull_meV_per_atom": 67, "magnetic_order": "none"}, "notes_on_the_results": {"notes": ["By Löwdin's projections, In's p orbital along the axis of Vzz holds 0.39 electrons, and the two across it 0.38 each on average. These counts move charge from anions to cations, so they compare only between sites with like neighbours, and to about 0.03 electron. In our tests an imbalance of under 0.2 electron followed the gradient poorly."]}, "run_times": {"this_property": ["r²SCAN+rVV10 single point with electric field gradients (8 atoms, 120 k-points): 44 s on 4 vCPUs (Intel Xeon).", "r²SCAN+rVV10 single point (8 atoms, 120 k-points): 71 s on 4 vCPUs (Intel Xeon).", "Together these used 7.7 vCPU-minutes."]}}